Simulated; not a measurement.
{"formula": "La3ZnGe", "space_group": "P-1", "property": "orbital make-up of the electronic states", "method": {"name": "r²SCAN, with Löwdin's projections of the states", "program": "our DFT code", "known_error": "In our tests on 61 crystals, our DFT code and VASP agreed within 0.05 eV on a centre and 1 point on a share nine times in ten, but another choice of orbitals often changes a share by 10 to 60% of itself, and typically moves a centre by 0.1 eV, or by 0.3 for an early metal's d and 0.7 for a metal's p."}, "notes": ["Our DFT code projects the states on free atoms' orbitals, made orthogonal by Löwdin's method, and our own script averages over energy, so counts and shares are approximate.", "A shell's centre is the mean energy of the middle 80% of its filled states, over all its element's atoms, and its marks are the means around their 10% and 90% points. Its count includes its share of the bonds, so a formally empty shell has one too.", "In our tests against measurement (in arXiv:1505.05245 and arXiv:2007.11150), r²SCAN put the d states of Zn and Cd 1.6 to 3.2 eV too high.", "Energies are from the Fermi level, and states are counted down to −12 eV, or −17 for La 5d, Zn 3d, Ge 4s and Ge 4p. A shell may have gaps between its marks, so its centre is a mean and needn't be a level. Weight in a distant band can pull a mark far out, and the centre too.", "Densities of states are of both spins, and are converged to about 5%, except beside narrow peaks and in dips. Those at the Fermi level are averaged over about 0.1 eV, so beside a steep edge they take in its tail.", "The rest of the states lies in shells that aren't named, such as most elements' outer s, or in no orbital, as between the atoms. Most metals' empty p shells aren't projected on, so their neighbours' counts and shares take in part of that weight.", "The d shell of La is wide enough to take in part of the neighbours' states, so its weight in the filled states and at the Fermi level can be too high.", "The f shell of La is empty in the free atom, so its count is mixed in from other states, and its weight in the filled states and at the Fermi level depends much on the projection.", "The remaining notes are on the crystal's structure and ground state.", "r²SCAN can give a metal moments that are too large, or that the real one lacks, and can choose the wrong order."], "caution": "The crystal's structure or ground state is in some doubt; see the notes after the results.", "structure": {"cell": {"a": 4.251, "b": 8.103, "c": 8.956, "alpha": 87.05, "beta": 88.79, "gamma": 76.25}, "sites": [["La", "2i", 0.0396, 0.4148, 0.1661], ["La", "2i", 0.2352, 0.019, 0.8234], ["La", "2i", 0.3544, 0.6965, 0.428], ["Zn", "2i", 0.2323, 0.0782, 0.4305], ["Ge", "2i", 0.3926, 0.7189, 0.0728]], "relaxed_in": "r²SCAN", "starting_structure": "a calculated one from the Alexandria database"}, "values": {"filled_shells": {"La 5d": {"electrons_per_atom": 2.3, "centre_eV": -1.36, "lower_mark_eV": -4.7, "upper_mark_eV": -0.2}, "La 4f": {"electrons_per_atom": 0.1, "centre_eV": -0.98, "lower_mark_eV": -3.6, "upper_mark_eV": -0.1}, "Zn 3d": {"electrons_per_atom": 9.9, "centre_eV": -7.16, "lower_mark_eV": -7.4, "upper_mark_eV": -6.9}, "Ge 4s": {"electrons_per_atom": 1.4, "centre_eV": -7.81, "lower_mark_eV": -8.1, "upper_mark_eV": -7.1}, "Ge 4p": {"electrons_per_atom": 2.9, "centre_eV": -1.66, "lower_mark_eV": -2.5, "upper_mark_eV": -0.7}}, "states_at_the_fermi_level_per_eV_per_atom": 0.77, "mean_states_per_eV_per_atom_in_ranges_from_the_fermi_level": {"−1.5 to 0 eV": 0.91, "−0.3 to 0 eV": 0.83, "0 to 0.3 eV": 0.91, "0 to 1.5 eV": 1.1}, "shares_at_the_fermi_level_percent": {"La 5d": 71, "La 4f": 7, "Ge 4p": 6, "the rest": 14}, "states_at_the_fermi_level_per_eV_per_atom_of_its_element": {"La 5d": 0.92, "La 4f": 0.094, "Zn 3d": 0.012, "Ge 4s": 0.016, "Ge 4p": 0.24}}, "ground_state": {"method": "r²SCAN", "program": "our DFT code", "energy_above_hull_meV_per_atom": 88, "magnetic_order": "ferromagnetic", "kind_of_order_is_decided_in_this_method": false}, "notes_on_the_results": {"notes": ["Within 1.5 eV of the Fermi level the density of states, per eV and atom and averaged over about 0.1 eV, is highest (1.70) at the upper end of that range. Within 1.5 eV of the Fermi level it is lowest (0.70) at −1.40 eV.", "The remaining notes are on the crystal's structure and ground state.", "The magnetic order is undecided, since the lowest states are too close to rank with confidence."]}, "run_times": {"this_property": ["Our DFT code, r²SCAN single point with density of states (10 atoms, 180 k-points, 1,152-point k-mesh for the density of states, spin-polarised): 10 min on 16 vCPUs (AMD EPYC)."]}}